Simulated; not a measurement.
{"formula": "NaTaO3", "space_group": "Pnma", "property": "refractive index and optical absorption", "method": {"name": "r²SCAN by independent particles, moved to HSE06's gap, without excitons, local fields, phonons or spin–orbit coupling", "program": "dft", "known_error": "In our tests on 54 crystals with direct gaps over 1.2 eV, it missed the refractive index measured below the gap by 3% on average, while Abbe numbers were about a quarter too high, and absorption near the edge was often only half the measured."}, "notes": ["The onsets share the error of HSE06's gap. In our tests on 35 oxides of early transition metals to which it gave over 4 eV, HSE06's gap was always wider than the measured one, mostly an edge of absorption, by 1.0 eV on average.", "The remaining notes are on the crystal's structure and ground state.", "In a wide-gap oxide of Ti, V, Nb, Ta, Mo or W, the gap in r²SCAN is typically 0 to 15% below the measured edge of absorption, by our tests.", "With spin–orbit coupling a gap in r²SCAN is usually too narrow, so it needn't be nearer the real one than the gap without."], "caution": "Some of these results are doubtful; see the notes after them.", "values": {"refractive_index_at_long_wavelengths": 2.08, "electronic_permittivity": 4.31, "refractive_index_at_589_nm": 2.14, "refractive_index_at_589_nm_by_polarisation": {"along a": 2.14, "along b": 2.14, "along c": 2.13}, "birefringence_at_long_wavelengths": 0.006, "birefringence_at_589_nm": 0.007, "abbe_number": 24, "onset_of_direct_absorption_at_1_per_μm_eV": 4.57, "onset_above_band_gap_eV": 0.36, "onset_of_direct_absorption_at_10_per_μm_eV": 4.78, "direct_absorption_at_589_nm_per_μm": 0, "efficiency_of_an_ideal_solar_cell_0.5_μm_thick_by_direct_absorption_percent": 0.0}, "structure": {"cell": {"a": 5.522, "b": 7.77, "c": 5.455}, "sites": [["Na", "4c", 0.0258, 0.25, 0.5047], ["Ta", "4a", 0, 0, 0], ["O", "4c", -0.0139, 0.25, 0.0693], ["O", "8d", 0.2129, 0.5355, 0.2881]], "relaxed_in": "r²SCAN", "starting_structure": "a measured one from the Crystallography Open Database"}, "measured": ["The measured optical gap is 4 eV, at room temperature, from the onset of optical absorption, taken here to be of the form with space group Pnma (quoted by Berger and Neaton, Physical Review B, 2012).", "A measured optical gap includes the effect of vibrations, which usually narrow it, by as much as 1 eV in the widest gaps. The exciton's binding lowers it too, and only some calculations include that. It can lie above a calculated one where the gap is indirect or forbidden, or where it is read from a Tauc plot, which depends on the kind of transition that is assumed."], "ground_state": {"method": "r²SCAN", "program": "dft", "energy_above_hull_meV_per_atom": 0, "magnetic_order": "none"}, "notes_on_the_results": {"notes": ["Every transition is moved up by 0.98 eV, which makes the least direct gap 4.21 eV, as in HSE06. That is also its band gap.", "The transition across r²SCAN's least direct gap, at Γ, is forbidden or nearly so: its Kane energy 2|p|²/m is under 0.01 eV. The first transition at that point whose mean Kane energy is 1 eV or more lies 0.45 eV higher.", "Direct absorption that is under 1 per μm, but can still matter in a thick piece, begins at the least direct gap of 4.21 eV.", "The polarisations' onsets lie close together: their spread, from where one reaches 1 per μm to where all do, is 0.05 eV.", "Up to 11 eV, the mean ε₂, smoothed, has a peak of 6.2 at 7.4 eV.", "Spin–orbit coupling, which is left out, narrows the least direct gap by 0.10 eV, and may move the onsets by as much."]}, "run_times": {"this_property": ["HSE06 single point with band energies (20 atoms, 24 k-points, bands at 8 k-points): 30 s on 16 vCPUs (Intel Xeon).", "r²SCAN single point with independent-particle optics, 2 runs (20 atoms, 72 k-points): 17 s (1 k-point for the optics, 50 empty bands) and 7.0 min (74 empty bands) on 4 vCPUs (AMD EPYC).", "Together these used 37 vCPU-minutes."]}}